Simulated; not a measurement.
{"formula": "LiPrPtSn", "space_group": "F-43m", "property": "Mössbauer parameters", "of": {"nucleus": "119Sn"}, "method": {"name": "r²SCAN", "program": "our DFT code", "known_error": "In our tests its isomer shifts missed 27 measured ones by 0.12 mm/s on average, and its splittings were typically a quarter off, and too large for tin(II)."}, "notes": ["The parameters are for atoms at rest. Velocities are for the γ ray of 23.87 keV.", "The isomer shift is against CaSnO₃ or SnO₂, from the density at the nucleus by a straight line that is fitted to the measured shifts of 27 sites. How well it ranks similar crystals hasn't been tested. Any hyperfine field from the 4f moments of Pr is left out.", "The values leave out spin–orbit coupling.", "The remaining notes are on the crystal's structure and ground state.", "Pr is calculated as trivalent, with its 4f electrons held in the core, so their moment and levels are left out. Its PAW file is pslibrary's, regenerated with an added f projector that was set by agreement with VASP.", "In an intermetallic compound, boride, carbide or silicide of a transition metal, the gap in r²SCAN can be too wide as well as too narrow.", "The ground state's values with spin–orbit coupling are our DFT code's without it, plus the changes that VASP finds in r²SCAN, since our DFT code can't add it with our PAW files that hold 4f electrons in the core."], "values": {"sites": {"Sn": {"isomer_shift_mm_per_s": 1.65, "quadrupole_splitting_mm_per_s": 0}}}, "structure": {"cell": {"a": 6.882}, "sites": [["Li", "4a", 0, 0, 0], ["Pr", "4c", 0.25, 0.25, 0.25], ["Pt", "4b", 0.5, 0.5, 0.5], ["Sn", "4d", 0.75, 0.75, 0.75]], "relaxed_in": "r²SCAN", "starting_structure": "a calculated one from the Open Quantum Materials Database"}, "ground_state": {"method": "r²SCAN", "program": "our DFT code", "energy_above_hull_meV_per_atom": 0, "magnetic_order_without_4f_moments": "none"}, "notes_on_the_results": {"notes": ["By Löwdin's projections, Sn's valence shell holds 1.38 s and 3.22 p electrons. These counts move charge from anions to cations, so they compare only between sites with like neighbours, and to about 0.03 electron. In a few test crystals an s electron was worth about +3.6 mm/s of shift, and a p electron −0.4."]}, "run_times": {"this_property": ["Our DFT code, r²SCAN single point with electric field gradients (4 atoms, 8×8×8 k-mesh): 7 s on 4 vCPUs (Intel Xeon).", "Our DFT code, r²SCAN single point (4 atoms, 8×8×8 k-mesh): 8 s on 4 vCPUs (Intel Xeon).", "Together these used 60 vCPU-seconds."]}}